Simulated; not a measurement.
{"what": "Modifying a surface, as before an etch: added H, on bare amorphous InGaZnO₄", "coverage": "18 H atoms in the cell, which is 15.5 per nm²", "series": "The coverage changes, through 4, 6, 8, 14 and 18 in the cell.", "method": "Plane-wave PAW DFT in our DFT code, with a smooth cutoff centred on 570 eV, a Γ-centred 2×2 mesh, a dipole correction, and Gaussian smearing of 0.02 eV, extrapolated to zero. Slabs and gases were relaxed in r²SCAN+rVV10. RPBE, rev-vdW-DF2 and HSE06 are single points on the r²SCAN+rVV10 structures and lattice, and of those only rev-vdW-DF2 has dispersion. The cell keeps the untreated lattice, so a modified layer can be strained. Energies have no zero-point, thermal or spin–orbit terms, and none is a barrier. Each slab's energy had a search for lower electronic states, spin-polarised ones included (a lighter one in HSE06). Each gas is the lowest of a few shapes, in each functional's own lowest spin, which needn't be the measured ground state.", "starting_surface": "Ga₁₂In₁₂Zn₁₂H₆O₅₁, over 116.4 Å². The slab was cut from a glass that the learned potential PET-MAD-S 1.6 quenched from the melt, and that r²SCAN+rVV10 relaxed to zero stress. Its lower part is held, and carries three split water molecules. That potential placed the water, and annealed the slab, and r²SCAN+rVV10 then chose among several forms. This is one patch of 1.2 nm² of one glass, whose sites differ from each other and from other patches'.", "search": "Basin hopping with short anneals, on the learned potentials PET-MAD-XS and PET-MAD-S (1.6), which have no spin, tried 15,629 structures, with the added atoms on the surface, in its bonds and beneath it. From the lowest, 400 more were tried on another learned potential. The lowest structures at a neighbouring coverage (after a further search) were also tried here, first on a learned potential. The surface's own atoms could move, but none was added or lost. A structure didn't count if a molecule had come off (but for a hydride that hydrogen bonds hold), if two like added atoms had bonded, if one lay among the held atoms, or if it stood over 6 Å above the starting top. DFT calculated 20 of them and relaxed 15, with PET-MAD-S choosing the optimiser's steps. The lowest in this cell needn't be the real surface's form, nor one that it can reach.", "known_errors": "This surface's values haven't been checked against measurements. On elemental metals, r²SCAN+rVV10 overbound 14 measured adatoms by a mean 12% of their bonds (0.41 eV), and RPBE erred by 5%. Against nine measured enthalpies of reactions among main-group gases, the bare electronic energies were off by a mean 2% (0.16 eV) in r²SCAN+rVV10, 8% in RPBE, 5% in rev-vdW-DF2 and 2% in HSE06. Against four of tungsten's fluorides, which also lack spin–orbit coupling, r²SCAN+rVV10 overbound by a mean 7% (0.9 eV). Removal energies haven't been checked against measurements, and aren't etch rates. They can jump by several eV between coverages, with how well the hole heals. Of about 1,600 whose remaining atoms another calculation also reached, a fifth were over 10% lower with the rest in its lowest known form. RPBE's removal energies can be far below the others'. In one test each on Si, TiN and HfO₂, relaxing the slabs in RPBE at its own volume raised them by 1, 5 and 19% (up to 0.65 eV), which closed under a fifth of that difference. A second search, twice as hard and from another seed, ended over 0.05 eV a cell above or below the first in 3 of 78 plain overlayers, and in 33 of 76 rebuilt layers. Those 33 differed by a median 3% of the mean reaction energy (0.04 eV), and four by over 10%. On the same structures and one k-point, VASP differed from our DFT code by a mean 0.7% in both 173 reaction energies (0.01 eV) and 100 removal energies (0.03 eV). Lower structures can still have been missed. A rebuilt layer's shift of levels depends on the structure that its search ended in, which all the methods share. In 76 such layers a second search moved it by a mean 22% (0.24 eV) in r²SCAN+rVV10, and by up to 2 eV, with a change of sign. It moved 78 plain overlayers' shifts by a mean 4%, and seven of those by 0.05 to 0.5 eV.", "doubts": ["Some of these results are doubtful; see the notes after them."], "lowest_structure_in_r²SCAN+rVV10": "Back bonds broken in the cell: 17. Added atoms that lie beneath a neighbour, other than H on N, O or a halogen: 0. Atoms other than H, N, O, S and halogens that lie over 1.2 Å from the starting places that they best match: 2 Ga (up to 2.2 Å; 1 lifted by over 1.5 Å, and at most 1.7), 1 In (up to 3.2 Å; 1 lifted by over 1.5 Å, and at most 1.6) and 2 Zn (up to 4.1 Å). New bonds among the surface's own atoms: 1 Ga–In, 2 In–O, 3 Zn–O and 2 Ga–O. Formed, and still on the surface: 1 H₂O (1 bonded to an atom of the surface).", "reaction_energies_eV (negative is downhill)": [{"reaction": "1/2 H₂(g) → H(surface)", "mean_from_the_starting_surface": {"r²SCAN+rVV10": -0.29, "RPBE": -0.21, "rev-vdW-DF2": -0.3, "HSE06": -0.3}, "methods_on_its_sign": "they agree", "mean_from_14_to_18_in_the_cell": {"r²SCAN+rVV10": 0.05, "RPBE": 0.08, "rev-vdW-DF2": -0.05, "HSE06": 0.03}}, {"reaction": "H(g) → H(surface)", "mean_from_the_starting_surface": {"r²SCAN+rVV10": -2.62, "RPBE": -2.5, "rev-vdW-DF2": -2.73, "HSE06": -2.57}, "methods_on_its_sign": "they agree"}], "taking_off_an_atom": {"about": "The energy to take one atom of the surface into the gas, alone or with ligands from within 5 Å. PET-MAD-S ranked up to 12 unlike atoms that have enough within that reach, mostly with only their own and the nearest others, and DFT relaxed what the easiest of those left behind. That had no further search, so each value is an upper bound on its reaction's energy in this cell. A lone atom was taken from a modified site. Bonds and moves are net changes, since a like atom can drop into the hole. Only these products were tried.", "from_this_surface": [{"leaves_as": "H₂O(g)", "its_unpaired_electrons_in_r²SCAN+rVV10": 0, "energy_eV": {"r²SCAN+rVV10": 1.26, "RPBE": 0.76, "rev-vdW-DF2": 1.26, "HSE06": 1.3}, "methods_on_the_sign": "they agree", "bonds_cut": {"In–O": 1, "Ga–O": 1, "O–H": 1}, "net_bonds_gained_by_the_rest": {"In–O": 2, "Ga–In": 1, "Zn–O": -1}, "its_ligands": "It had 1 of its 2 ligands, and took 1 from other atoms.", "atoms_tried": 12, "largest_move_of_the_rest_Å": 3.15, "doubts": ["Some of these results are doubtful; see the notes after them."], "notes_on_the_results": {"doubts": ["It has little or no gap in r²SCAN+rVV10, and the mesh was chosen for a slab with one.", "In r²SCAN+rVV10, aligned at the held atoms, its highest filled level lies at +0.6 eV from the starting surface's lowest empty one, so electrons have probably gone into the conduction band. The step to the next level is then no true gap, and the energy may depend more than usual on the cell, the mesh and the functional."]}}]}, "the_modified_layer": {"about": "All in r²SCAN+rVV10, as means over each group. For the surface's own atoms, two numbers are the values before and after the modification. Bonds are judged by distance. A back bond joins two of the starting surface's atoms, other than H and terminal groups, and counts as broken once it's 25% longer or another atom has gone into it. ICOHP (more negative for a stronger covalent bond, and not a bond energy) and the bond order ICOBI come from our DFT code's own, still provisional projection, and compare only between bonds of the same elements. Bader's charges are left out where their basins are in doubt. Löwdin's depend on the projection, and show only trends.", "added_atoms": [{"atoms": "12 H, bonded to 1 O", "height_over_those_Å": 0.1, "Bader_charge_e": 0.61, "Löwdin_charge_e": 0.39, "H–O": {"length_Å": 0.985, "range_Å": [0.96, 1.03], "ICOHP_eV": -9.25, "ICOBI": 0.74}}, {"atoms": "4 H, bonded to 1 Ga", "height_over_those_Å": 0.91, "Bader_charge_e": -0.38, "Löwdin_charge_e": -0.13, "H–Ga": {"length_Å": 1.547, "ICOHP_eV": -5.96, "ICOBI": 0.86}}, {"atoms": "1 H, bonded to 1 Zn", "height_over_those_Å": 1.16, "Bader_charge_e": -0.37, "Löwdin_charge_e": -0.46, "H–Zn": {"length_Å": 1.529, "ICOHP_eV": -3.13, "ICOBI": 0.59}}, {"atoms": "1 H, bonded to 2 Zn", "height_over_those_Å": 0.74, "Bader_charge_e": -0.44, "Löwdin_charge_e": -0.53, "H–Zn": {"length_Å": 1.725, "range_Å": [1.65, 1.8], "ICOHP_eV": -1.73, "ICOBI": 0.25}}], "lowest_and_highest_added_atom_over_the_starting_top_Å": [-4.65, 0.87], "mean_distance_to_the_nearest_like_added_atom_Å": {"H": 2.45}, "the_surface's_atoms": [{"atoms": "1 Ga, bonded to 1 H of the added atoms", "rise_Å": 0.49, "Bader_charge_e": [1.92, 1.68], "change_of_Löwdin_charge_e": -0.28, "back_bonds_an_atom": {"before": 4.0, "kept": 2.0, "broken": 2.0, "new": {"O": 1.0}}, "kept_back_bonds": {"to": "O", "length_Å": [1.88, 1.909], "ICOHP_eV": [-5.36, -4.98], "ICOBI": [0.563, 0.546]}}, {"atoms": "1 lifted Ga, bonded to 1 H of the added atoms", "rise_Å": 1.67, "Bader_charge_e": [1.96, 1.68], "change_of_Löwdin_charge_e": -0.24, "back_bonds_an_atom": {"before": 4.0, "kept": 2.0, "broken": 2.0, "new": {"O": 1.0}}, "kept_back_bonds": {"to": "O", "length_Å": [1.828, 1.839], "ICOHP_eV": [-6.49, -6.18], "ICOBI": [0.675, 0.684]}}, {"atoms": "1 Ga, bonded to 2 H of the added atoms", "rise_Å": 0.5, "Bader_charge_e": [1.89, 1.46], "change_of_Löwdin_charge_e": -0.53, "back_bonds_an_atom": {"before": 4.0, "kept": 2.0, "broken": 2.0}, "kept_back_bonds": {"to": "O", "length_Å": [1.845, 1.915], "ICOHP_eV": [-6.34, -5.22], "ICOBI": [0.684, 0.591]}}, {"atoms": "10 O, bonded to 1 H of the added atoms", "rise_Å": 0.16, "Bader_charge_e": [-1.27, -1.29], "change_of_Löwdin_charge_e": 0.08, "back_bonds_an_atom": {"before": 2.8, "kept": 1.7, "broken": 1.1, "new": {"Zn": 0.2, "In": 0.1, "Ga": 0.1}}, "kept_back_bonds": {"to": "Ga, In, Zn", "length_Å": [1.94, 2.043], "ICOHP_eV": [-4.71, -3.75], "ICOBI": [0.549, 0.427]}}, {"atoms": "1 O, bonded to 2 H of the added atoms", "rise_Å": -1.46, "Bader_charge_e": [-1.22, -1.28], "change_of_Löwdin_charge_e": 0.04, "back_bonds_an_atom": {"before": 2.0, "kept": 0.0, "broken": 2.0, "new": {"Zn": 1.0}}}, {"atoms": "1 Zn, bonded to 1 H of the added atoms", "rise_Å": 0.79, "Bader_charge_e": [1.28, 1.19], "change_of_Löwdin_charge_e": -0.08, "back_bonds_an_atom": {"before": 3.0, "kept": 3.0}, "kept_back_bonds": {"to": "O", "length_Å": [1.9, 1.989], "ICOHP_eV": [-2.06, -1.61], "ICOBI": [0.288, 0.202]}}, {"atoms": "1 Zn, bonded to 2 H of the added atoms", "rise_Å": 1.24, "Bader_charge_e": [1.28, 0.95], "change_of_Löwdin_charge_e": -0.22, "back_bonds_an_atom": {"before": 3.0, "kept": 0.0, "broken": 3.0, "new": {"O": 2.0}}}], "broken_back_bonds_in_the_cell": 17}, "levels_eV": {"about": "The edges are the highest filled and lowest empty levels on the mesh, from the vacuum over the top face. The whole slab's are often states of its untreated back, so the upper half's take only levels with a third or more of their weight above about the starting slab's middle, and can jump by 1 eV or more as a level crosses that share. They are a thin slab's, which may be surface states, and aren't the bulk's ionisation energy or electron affinity.", "edges": {"r²SCAN+rVV10": {"before": {"whole_slab": [-7.22, -5.3], "upper_half": [-7.22, -5.3]}, "after": {"whole_slab": [-4.48, -4.08], "upper_half": [-4.48, -4.08]}}, "HSE06": {"before": {"whole_slab": [-8.01, -4.99], "upper_half": [-8.01, -4.99]}, "after": {"whole_slab": [-4.55, -3.94], "upper_half": [-4.55, -3.94]}}}, "rise_of_the_vacuum_level_over_the_held_atoms'_potential": {"r²SCAN+rVV10": -0.62, "RPBE": -0.62, "rev-vdW-DF2": -0.77, "HSE06": -0.55}}, "other_structures": {"others_that_r²SCAN+rVV10_relaxed_to_within_0.01_to_0.2_eV_a_cell": 5, "some_with_other_sites_or_bonds (which needn't be the next lowest)": [{"r²SCAN+rVV10_energy_above_this_one_eV_a_cell": 0.02, "added_atoms": "12 H bonded to 1 O; 4 H bonded to 1 Ga; 1 H bonded to 1 Zn; 1 H bonded to 2 Zn. Broken bonds of the surface's own: 18. New ones: 8."}]}, "structure": {"about": "Relaxed in r²SCAN+rVV10, in Cartesian Å, and without its 31 deepest atoms.", "cell": [[10.829, 0.0, 0.0], [0.318, 10.751, 0.0], [0.0, 0.0, 31.0]], "added": ["H 0.41 2.16 14.23", "H 6.20 4.27 14.03", "H 9.19 6.40 13.99", "H 8.94 3.20 13.70", "H 10.99 10.21 13.38", "H 5.68 8.41 12.96", "H 3.46 9.09 12.59", "H 1.76 7.12 12.53", "H 2.38 3.26 12.27", "H 6.35 0.04 12.01", "H 8.96 1.76 11.99", "H 10.12 3.72 11.94", "H 5.64 6.26 11.78", "H 2.26 1.37 11.21", "H 7.39 5.68 10.92", "H 10.36 7.51 10.92", "H 4.62 5.59 10.74", "H 6.15 10.35 8.70"], "others": ["In 3.37 5.42 13.83", "Zn 0.27 1.17 13.06", "O 8.62 3.30 12.80", "O 1.51 6.20 12.72", "Ga 6.93 4.04 12.70", "Ga 8.81 6.86 12.58", "O 8.41 8.63 12.25", "O 3.22 3.73 12.24", "Zn 9.88 9.89 12.21", "Ga 6.65 9.24 12.03", "O 7.36 5.80 11.92", "O 3.01 8.72 11.81", "O 9.56 1.10 11.59", "O 4.69 6.24 11.53", "O 0.13 3.74 11.42", "O 1.33 1.07 11.37", "O 6.11 3.28 11.26", "Ga 0.76 5.47 11.15", "O 10.02 6.59 11.14", "Zn 1.80 9.90 10.87", "Ga 4.33 3.23 10.82", "O 10.87 9.05 10.71", "Zn 4.31 8.02 10.55", "O 6.18 8.53 10.28", "O 3.78 1.66 10.18", "In 10.59 2.08 9.86", "In 7.21 1.81 9.85", "O 4.25 4.65 9.58", "O 8.89 3.25 9.35", "O 7.23 5.75 9.26", "In 2.32 5.56 9.19", "O 2.50 10.37 9.16", "Ga 7.14 7.58 9.06", "Ga 10.30 9.33 9.01", "O 3.37 7.45 8.95", "Ga 2.77 1.29 8.72", "O 1.37 2.54 8.56", "O 9.98 0.34 8.54", "Ga 8.70 4.87 8.50", "O 8.77 8.34 8.41", "Zn 5.70 4.56 8.28", "O 10.38 5.50 8.18", "O 6.46 0.00 8.08", "Zn 2.42 8.98 7.97", "O 6.47 2.80 7.96", "O 0.58 8.47 7.82", "O 6.29 7.77 7.38", "Zn 4.38 7.15 7.38", "O 2.18 5.18 7.18", "O 3.68 0.93 7.12", "In 0.57 3.85 6.89", "In 10.23 7.10 6.84", "In 7.68 9.35 6.78", "Zn 8.08 2.97 6.75", "O 9.91 2.41 6.73", "Ga 10.22 0.60 6.68", "O 8.09 4.94 6.62", "In 5.63 1.43 6.60", "O 4.99 5.46 6.58", "O 3.44 8.63 6.24", "O 0.99 0.13 5.88", "O 9.25 10.39 5.79"]}, "notes_on_the_results": {"doubts": ["In r²SCAN+rVV10, aligned at the held atoms, its highest filled level lies at +0.2 eV from the starting surface's lowest empty one, so electrons have probably gone into the conduction band. The step to the next level is then no true gap, and the energy may depend more than usual on the cell, the mesh and the functional."]}, "run_times": ["r²SCAN+rVV10 relaxation of the starting surface in our DFT code, with other functionals' single points (93 atoms): 1,005 s on 16 vCPUs (Intel Xeon).", "r²SCAN+rVV10 relaxations of a gas in our DFT code, with other functionals' single points, 3 runs (1 to 3 atoms): 29 to 800 s each on 8 vCPUs (AMD EPYC).", "relaxations with the treatment undone, on the learned potential PET-MAD-S (1.6): 60 s on 16 vCPUs (AMD EPYC).", "HSE06 single points in our DFT code, from r²SCAN+rVV10's states (93 atoms): 36 s on one H200.", "basin hopping on the learned potentials PET-MAD-XS and PET-MAD-S (1.6), 3 runs (111 atoms): 3,311 to 6,524 s each on 16 vCPUs (AMD EPYC, Intel Xeon).", "random changes to structures, with no calculation, 2 runs: 7 s each on 4 vCPUs (AMD EPYC).", "relaxations with a learned potential, and not DFT, 3 runs (111 atoms): 6 to 51 s each on one shared H100.", "r²SCAN+rVV10 relaxations of a coverage's candidates in our DFT code, with other functionals' single points (111 atoms): 7,896 s on 16 vCPUs (Intel Xeon 6975P-C).", "r²SCAN+rVV10 relaxations of the surfaces that products leave behind, in our DFT code, with other functionals' single points (108 atoms): 4,396 s on 16 vCPUs (AMD EPYC).", "HSE06 single points in our DFT code, from r²SCAN+rVV10's states (108 atoms): 2,257 s on 32 vCPUs (Intel Xeon)."]}